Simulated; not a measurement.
{"formula": "UO2(H2PO2)2·H2O", "space_group": "P2_1/c", "property": "Bader charges", "method": {"name": "r²SCAN+rVV10, with Bader's analysis of the density", "program": "our DFT code", "known_error": "In our tests on over 100 crystals, our DFT code's and VASP's mean charges of an element differed by 0.01 e in the median, and by about 0.3 e at most, in perchlorates, where our DFT code's match a calculation with all the electrons."}, "notes": ["Sites are numbered by element in the order of the structure's list, and are given only where an element's atoms differ by 0.05 e or more.", "A Bader charge is not an oxidation state: in a salt it's usually smaller, and in an alloy it also counts how the atoms share the space.", "Our own script averages the atoms' charges, and gives any maximum of the density on a bond between two like atoms of a non-metal or metalloid to those atoms.", "The values leave out spin–orbit coupling.", "The remaining notes are on the crystal's structure and ground state.", "Where empty 5f levels set the gap, that in r²SCAN+rVV10 can be far narrower than a hybrid functional's, and we haven't tested it against measurement.", "With spin–orbit coupling a gap in r²SCAN+rVV10 is usually too narrow, so it needn't be nearer the real one than the gap without."], "caution": "The crystal's structure or ground state is in some doubt; see the notes after the results.", "values": {"mean_charges_e": {"U": 3.14, "H": -0.15, "P": 3.42, "O": -1.3}, "charges_of_unlike_sites_e": {"H1": 0.64, "H2": -0.55, "H3": 0.64, "H4": -0.56, "H5": -0.55, "H6": -0.55, "O1": -0.96, "O2": -1.49, "O3": -1.5, "O4": -1.24, "O5": -1.49, "O6": -1.49, "O7": -0.91}, "mean_basin_volumes_Å3": {"U": 14.3, "H": 7.0, "P": 4.9, "O": 16.8}}, "structure": {"cell": {"a": 7.597, "b": 9.193, "c": 12.92, "beta": 123.81}, "sites": [["U", "4e", 0.2234, 0.2269, 0.4344], ["H", "4e", 0.1368, -0.0053, 0.2344], ["H", "4e", 0.1966, 0.7341, 0.909], ["H", "4e", 0.1753, 0.1438, 0.1881], ["H", "4e", 0.2675, 0.6431, 0.0881], ["H", "4e", 0.2942, 0.5885, 0.31], ["H", "4e", 0.4826, 0.01, 0.7419], ["P", "4e", 0.1091, 0.6507, 0.96], ["P", "4e", 0.4626, 0.0072, 0.8436], ["O", "4e", 0.0195, 0.6869, 0.6842], ["O", "4e", 0.0587, 0.0015, 0.4044], ["O", "4e", 0.0826, 0.2321, 0.5603], ["O", "4e", 0.2042, 0.0899, 0.2615], ["O", "4e", 0.3345, 0.0539, 0.0436], ["O", "4e", 0.4076, 0.1596, 0.8613], ["O", "4e", 0.4631, 0.1446, 0.5554]], "relaxed_in": "r²SCAN+rVV10", "starting_structure": "a calculated one from the Materials Project"}, "ground_state": {"method": "r²SCAN+rVV10", "program": "our DFT code", "energy_above_hull_meV_per_atom": 123, "magnetic_order": "none"}, "notes_on_the_results": {"notes": ["The remaining notes are on the crystal's structure and ground state.", "The ground state's band edges weren't searched for again with spin–orbit coupling, so its gap with that may be too wide."]}, "run_times": {"this_property": ["Our DFT code, r²SCAN+rVV10 single point with Bader charges (64 atoms, 48 k-points): 46 s on 16 vCPUs (AMD EPYC)."]}}